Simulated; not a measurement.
{"material": "amorphous Ta₅₀La₃₁Hf₁₉ oxide", "nominal_atomic_percent": {"Hf": 6.14, "La": 10.02, "O": 67.69, "Ta": 16.16}, "how_its_cells_were_made": "The learned potential PET-MAD-S 1.6 cooled 6 melts of about 99 atoms (starting temperature 4200 to 4500 K) at 93 to 99 K/ps, with its pressure corrected to DFT's, to 45% of their starting temperature, and then to 300 K in a few ps. VASP, in r²SCAN+rVV10 without spin, then relaxed each glass's atoms and volume at 0 K. Springs kept the hot anions from pairing. So fast a quench leaves more disorder than a real glass has, and the composition may really crystallise or unmix.", "cell": "Number 5 of 6. One cell's values scatter about the glass's.", "atoms_in_the_cell": {"Hf": 6, "La": 10, "O": 67, "Ta": 16}, "structure": {"method": "A learned potential's quench, last relaxed in r²SCAN+rVV10 by our DFT code.", "cubic_cell_side_angstrom": 11.057, "positions_angstrom": {"Hf": [[4.16, 2.24, 1.4], [5.43, 8.85, 6.13], [0.95, 3.62, 0.02], [0.6, 7.19, 4.17], [6.66, 7.3, 9.6], [2.3, 9.61, 5.57]], "La": [[10.66, 3.89, 5.72], [5.77, 1.25, 8.16], [6.23, 10.84, 0.48], [6.8, 4.17, 0.1], [0.35, 10.11, 10.81], [9.89, 0.52, 6.04], [6.81, 4.2, 3.78], [10.56, 7.54, 7.73], [3.45, 2.4, 5.25], [3.36, 9.2, 2.3]], "O": [[6.89, 9.97, 5.05], [0.52, 5.62, 10.49], [8.16, 7.77, 8.3], [10.05, 9.35, 9.09], [7.21, 9.14, 10.19], [3.81, 4.67, 4.42], [10.12, 2.82, 10.42], [0.55, 2.33, 1.5], [1.1, 2.16, 6.36], [9.67, 0.84, 2.01], [5.76, 2.08, 0.25], [6.97, 4.14, 6.23], [5.3, 1.01, 5.89], [5.31, 6.52, 3.14], [6.99, 7.5, 5.69], [9.11, 9.4, 6.65], [3.37, 1.89, 7.77], [3.39, 6.88, 1.09], [7.97, 8.34, 3.11], [3.02, 4.6, 7.08], [7.19, 11.0, 2.64], [10.29, 4.45, 1.29], [1.11, 5.38, 5.12], [6.13, 6.53, 0.32], [9.54, 9.32, 1.05], [7.93, 1.66, 4.82], [8.41, 0.33, 10.17], [5.64, 8.85, 1.63], [2.01, 4.72, 1.63], [4.42, 7.03, 6.18], [9.29, 3.96, 3.84], [10.85, 1.93, 3.96], [8.78, 6.7, 10.92], [9.5, 5.39, 7.34], [5.04, 3.47, 9.06], [2.96, 2.88, 10.91], [6.4, 9.74, 7.67], [2.69, 2.4, 2.95], [2.95, 5.37, 9.8], [5.41, 2.08, 3.46], [1.73, 7.61, 6.08], [4.76, 10.75, 9.61], [0.61, 7.76, 0.47], [1.37, 10.74, 1.82], [1.37, 2.94, 9.06], [7.66, 5.62, 2.22], [1.06, 10.66, 6.77], [9.93, 7.32, 5.29], [9.35, 2.81, 7.42], [8.22, 0.51, 7.75], [2.12, 10.85, 9.19], [1.31, 9.0, 3.91], [10.48, 6.84, 2.63], [7.56, 2.9, 9.1], [9.68, 10.0, 4.21], [4.17, 0.27, 1.61], [2.22, 0.4, 4.48], [3.64, 9.55, 7.21], [10.78, 0.89, 8.63], [2.67, 6.77, 3.7], [1.83, 7.84, 8.94], [7.95, 2.89, 1.85], [2.79, 8.95, 10.9], [7.05, 5.4, 8.98], [4.77, 7.89, 9.17], [4.86, 4.23, 1.83], [4.15, 9.46, 4.66]], "Ta": [[9.16, 1.78, 9.22], [1.51, 1.17, 7.98], [8.2, 9.73, 8.62], [9.72, 2.88, 2.35], [2.13, 6.97, 10.58], [6.6, 7.24, 2.07], [10.27, 6.36, 0.83], [7.99, 4.34, 7.71], [1.28, 1.15, 2.96], [3.01, 5.97, 5.69], [6.46, 0.73, 4.36], [8.96, 10.25, 2.49], [8.4, 8.48, 5.07], [3.48, 5.48, 2.43], [3.59, 9.39, 9.16], [3.26, 3.73, 8.9]]}}, "density": {"method": "The volume that VASP's r²SCAN+rVV10 gave after the learned potential's quench.", "known_error": "It was 4% from the measured density (root mean square) in 45 oxide glasses and dense films.", "g_per_cm3": 7.9}, "thermal_conductivity": {"method": "Calculated by the harmonic theory of Allen and Feldman, in r²SCAN+rVV10 without spin, by our plane-wave PAW DFT code. That relaxed the cell's atoms again at its volume, to 0.003 eV/Å, and found its force constants by perturbation theory, at 500 eV and Γ. They were interpolated to 4×4×4 wavevectors, with the long-ranged forces of the Born charges. A mode's diffusivity sums its couplings to the others by the heat flux, and we gave that sum's delta function a Gaussian's standard deviation of 1 meV, which is four spacings of the lower half of the modes. The modes have Bose–Einstein statistics, and the structure is frozen at every temperature. Anharmonicity, the long free paths of sound waves, any electrons' heat and a film's interfaces are left out.", "known_error": "It usually reads low, and it failed its check on films. For about 55 bulk oxide glasses at room temperature, it gave a median 0.8 of the measured value, and 0.65 to 1.1 for eight in ten. About a quarter of those were measured as diffusivities, which we multiplied by our own heat capacities. For 19 oxide and nitride films the median was 0.8 too, but that range was 0.5 to 1.6, and it predicted the changes between one laboratory's films no better than assuming none. In–Zn and In–Ga–Zn oxides read 0.45 to 0.75, and no oxide of Hf or Zr could be checked. Other temperatures are nearly unchecked, and the cold values can be much lower still, as Si₃N₄'s was at 100 K.", "at_300_k_w_per_m_k": 0.724, "along_x_y_and_z_at_300_k_w_per_m_k": [0.732, 0.731, 0.709], "by_temperature_w_per_m_k": {"100 K": 0.381, "150 K": 0.51, "200 K": 0.605, "250 K": 0.674, "300 K": 0.724, "400 K": 0.788, "500 K": 0.825, "600 K": 0.847}}, "dielectric_response": {"method": "Perturbation theory in r²SCAN+rVV10 by our DFT code, on a shifted 2×2×2 mesh, with the ions' part from the harmonic modes at Γ. One soft mode can dominate that part in a cell.", "known_error": "These weren't themselves checked against measurements. In 356 oxide cells both constants were a median 2% above those of a method in VASP, whose static constant erred by about 25% against measured oxides. That one was 1.6 to 1.8 times too high for five of nine films with much La or Zr, and only 0.4 to 0.6 of the four highest measured constants, those of Nb₂O₅, SrTa₂O₆, LaLuO₃ and a bismuth borate.", "electronic_dielectric_constant": 4.37, "static_dielectric_constant": 21.2, "mean_born_charges_e": {"Hf": 5.2, "La": 4.4, "O": -2.49, "Ta": 5.71}}, "run_times": ["r²SCAN+rVV10 relaxation, perturbation theory with a field and Allen–Feldman sums in our DFT code (99 atoms): 661 s on 16 vCPUs (AMD EPYC)."]}